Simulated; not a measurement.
{"formula": "Ta6Mo", "space_group": "C2/m", "property": "plasma frequency and Fermi velocity", "method": {"name": "r²SCAN", "program": "The DFT code and BoltzTraP2 26.3.1", "known_error": "In our tests on 28 metals, its plasma frequencies missed the measured ones by 13% in the median and were mostly too high, most of all in the magnets Fe and FeSn, at 1.7 and 2.6 times the measured."}, "notes": ["BoltzTraP2 interpolated the bands from 10473 irreducible k-points. The sums over the Fermi surface are at 300 K, without spin–orbit coupling. The plasma frequency is Drude's, unscreened. All electrons are taken to have one mean free path λ, which isn't calculated. Correlations that make electrons heavier are left out."], "structure": {"cell": {"a": 10.389, "b": 3.258, "c": 7.384, "beta": 98.35}, "sites": [["Ta", "4i", 0.1429, 0, 0.4347], ["Ta", "4i", 0.2952, 0, 0.8605], ["Ta", "4i", 0.4283, 0, 0.2765], ["Mo", "2a", 0, 0, 0]], "relaxed_in": "r²SCAN", "starting_structure": "a calculated one from the Alexandria database"}, "values": {"plasma_frequency_eV": 6.39, "rms_fermi_velocity_1e5_m_per_s": 5.12, "resistivity_times_mean_free_path_1e-16_ohm_m2": 6.5, "lowest_plasma_frequency_eV": 5.26, "highest_plasma_frequency_eV": 7.6, "resistivity_times_mean_free_path_along_best_axis_1e-16_ohm_m2": 4.51, "resistivity_times_mean_free_path_along_worst_axis_1e-16_ohm_m2": 9.83}, "ground_state": {"method": "r²SCAN", "program": "dft", "energy_above_hull_meV_per_atom": 8, "magnetic_order": "none"}, "notes_on_the_results": {"notes": ["The plasma frequency is 7.60 eV along b, 6.10 at 16° from c and 5.26 at 16° from the normal to the bc plane, with a root mean square of 6.39.", "The resistivity times λ is 4.51 × 10⁻¹⁶ Ω m² along b, 7.22 at 19° from c and 9.83 at 19° from the normal to the bc plane, with a harmonic mean of 6.50."]}, "run_times": {"this_property": ["r²SCAN single point with band energies, 15 runs (7 atoms, 384 k-points): from 8 s (bands at 162 k-points) to 30 s (bands at 1,746 k-points) on 16 vCPUs, summing to 4.1 min.", "BoltzTraP2, band interpolation and Boltzmann transport, 3 runs (7 atoms, 10 bands): from 5 s (162 irreducible k-points) to 12 s (1,234 irreducible k-points) on 4 vCPUs (AMD EPYC), summing to 24 s.", "BoltzTraP2, band interpolation and Boltzmann transport, 2 runs (7 atoms, 10 bands): 71 s (3,596 irreducible k-points) and 5.7 min (10,473 irreducible k-points) on 32 vCPUs (AMD EPYC).", "Together these used 4.8 vCPU-hours."]}}